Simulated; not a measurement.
{"step": "Ta(NH)Cl* → Ta(HCl)N*", "face": "ε-TaN(10-11)", "about": "Part of a network of reactions for the thermal atomic layer deposition of TaN on itself. The slab was cut from the crystal at rev-vdW-DF2's lattice (a = 5.210, c = 2.913 Å), and is 9.2 Å thick, with its lowest 58% of atoms held and N outermost. In rev-vdW-DF2 it had the lowest surface energy of 12 endings with the film's own formula, of 4 low-index faces that aren't polar, each in its smallest cell. In rev-vdW-DF2's tests of this slab with Cl, CO and an adatom, a finer k-mesh than the energies' moved an energy of adsorption by up to 0.02 eV (0.7%), a wider cell (where the site was the same) by 0.006 eV (0.3%), and more held layers by 0.03 eV (1.1%), where the percentages are of those energies' mean size. Vibrations are taken on a rigid slab, so by the reduced mass the stretch of a bond to one of its N, other than H's, can be a quarter or more too low. The film is taken to be this form of the crystal, though it may grow in another, or be amorphous.", "method": "Plane-wave PAW DFT in our DFT code. rev-vdW-DF2 made the structures and vibrations, from starts that learned potentials proposed, and r²SCAN+rVV10, optB88-vdW and RPBE are single points on those structures. optB88-vdW is close kin to rev-vdW-DF2, so their agreement shows little, and RPBE has no dispersion, so it binds large fragments too weakly. A star marks what is adsorbed. Each fragment is alone in its cell on a clean face, where a film that grows is crowded and rough. Energies are electronic, with no zero-point energy unless they say so. The slab is Ta48N48, with its lowest 56 atoms held, in a cell of 1.12 nm² by 27.5 Å, with a dipole correction. Its k-mesh is 2×2 shifted for structures and 3×3 shifted for energies, which are extrapolated from a Gaussian smearing of 0.2 eV. Each energy had a search for lower electronic states. rev-vdW-DF2's also tested for a magnet, and the other methods have spin only where it found one. Wavenumbers are with the slab held still, so by the reduced mass the stretch of a bond to one of its atoms is too low, by up to about half where that atom is much the lighter. Reactants and products are each at their lowest found, and apart, from runs that aren't among those timed here. Atoms count as bonded within 1.22 times the sum of their covalent radii plus 0.1 Å, and hollows of different stacking aren't told apart.", "search": "The learned potential PET-MAD began 18 scans and 40 guesses with the bonds half made, and refined the lowest, which it also tried at 24 other places. Another learned potential climbed from 32 copies of the lowest tops. DFT tried 3 of the lowest paths, and a lower one may exist. Moves between sites and conformers are taken to be faster than the step. One calculator jumped between all these structures, which is the likely cause of any warning on its trajectory's energy.", "known_errors": ["Against 15 barriers of small molecules on Ru, Rh, Ir and NiAl, derived from measurements (three are those of functionals that match molecular beams, one of them RPBE), the mean absolute error was 0.41 eV (46% of the mean size) in rev-vdW-DF2, 0.50 (55%) in r²SCAN+rVV10, 0.35 (39%) in optB88-vdW and 0.16 (18%) in RPBE. On average rev-vdW-DF2 put the 7 from the gas 0.56 eV (77%) too low, the 5 splittings on the surface 0.29 eV (31%) too low and the 3 recombinations 0.28 eV (22%) too high. In rev-vdW-DF2, 29 differences between them of over 0.2 eV (0.87 on average) were 58% off, and 86% had the right sign. So rev-vdW-DF2 missed our pass mark (0.2 eV and 25%, with differences under 50% off and 85% right in sign). RPBE met it. Trends between faces are barely tested. No measured case had a halogen, a precursor or a large ligand, or was on Mo or a silicide.", "In all 26 whole reactions that were checked against tabulated enthalpies (of metal halides, carbonyls and RuO₄), all four methods put the way from the gaseous precursor to the film too far uphill, by a mean 1.6 to 1.9 eV a molecule (47% to 57% of the mean size). Their spread doesn't show this error, and how it's shared among the steps is unknown.", "A random 162 steps were searched again on PET-MAD alone, about three times as hard and from another seed. In rev-vdW-DF2 its top was over 0.1 eV lower (about 14% of a typical barrier) in 24, and that much higher in 11. Only 10 of the lower ones were converged saddles that lead to the products, and those were at most 0.5 eV lower.", "As a test of the program alone, VASP made r²SCAN+rVV10 single points on the same structures for 1099 steps of smaller fragments without spin. Its barriers differed from our DFT code's by a mean 0.004 eV (0.6% of their mean size), and by at most 0.03."], "outcome": "On the lowest proposed path DFT couldn't converge this step's saddle, so the barrier is only an estimate, which may be too high or too low. The top is no stationary point: DFT relaxed it with its reacting coordinates held where PET-MAD's path was highest, and with springs on any other bond within the adsorbate that was about to part. ", "reaction_energy_eV": {"rev-vdW-DF2": 2.36, "r²SCAN+rVV10": 2.54, "optB88-vdW": 2.37, "RPBE": 2.5, "range": "0.18 eV, 7% of their mean size (0.18 eV without RPBE)", "signs": "agree"}, "in_rev-vdW-DF2": {"apart": {"Ta(NH)Cl*": "Ta to 1 N and 4 Ta; N to 2 Ta", "Ta(HCl)N*": "Ta to 1 N and 4 Ta; N to 2 Ta"}, "at_the_top": {"bonds_to_the_slab_Å": {"Ta1–N(s)": [2.03, 2.04], "Ta1–Ta(s)": [2.81, 2.99, 3.17, 3.23], "N3–Ta(s)": [2.02, 2.74]}, "own_bonds_Å": {"Ta1–Cl2": 2.5, "Ta1–N3": 1.87, "Cl2–H4": 1.31}, "bader_charge_e": 0.29, "bader_charges_e": {"Ta1": 1.76, "Cl2": -0.32, "N3": -1.36, "H4": 0.21}, "work_function_eV": {"clean": 4.28, "with_it": 3.4}, "d_band_centre_of_the_bonded_atoms_when_clean_eV": 0.95, "largest_move_of_a_slab_atom_Å": 0.18, "wavenumbers_cm-1": "265i 37i 47 94 143 164 214 249 489 550 727 2416"}}, "run_times": ["a search for a fragment's poses with the learned potential PET-MAD (100 atoms): 489 s on 16 vCPUs (AMD EPYC).", "a search for a step's saddles with the learned potential PET-MAD (100 atoms): 2,084 s on 16 vCPUs (Intel Xeon).", "rev-vdW-DF2 search for a saddle and its ends in our DFT code, with the learned potential PET-MAD choosing the steps, 2 runs (100 atoms): 956 to 5,546 s each on 16 vCPUs (AMD EPYC).", "rev-vdW-DF2 relaxation of a slab in our DFT code (96 atoms): 72 s on 16 vCPUs (AMD EPYC).", "rev-vdW-DF2 single point on a slab in our DFT code, with a search for lower electronic states, 3 runs (96 to 100 atoms): 88 to 674 s each on 16 vCPUs (AMD EPYC, Intel Xeon).", "r²SCAN+rVV10 single point on a slab in our DFT code, with a search for lower electronic states, 2 runs (96 to 100 atoms): 280 to 619 s each on 16 vCPUs (AMD EPYC).", "optB88-vdW single point on a slab in our DFT code, with a search for lower electronic states, 2 runs (96 to 100 atoms): 108 to 127 s each on 16 vCPUs (AMD EPYC, Intel Xeon).", "RPBE single point on a slab in our DFT code, with a search for lower electronic states, 2 runs (96 to 100 atoms): 103 to 112 s each on 16 vCPUs (Intel Xeon).", "searches for saddles and their ends with a learned potential, and not DFT (100 atoms): 47 s on one shared H100.", "rev-vdW-DF2 force constants of an adsorbate by finite differences in our DFT code (100 atoms): 812 s on 16 vCPUs (AMD EPYC)."]}